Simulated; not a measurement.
{"formula": "Y2RhPt5", "space_group": "Pbam", "property": "orbital make-up of the electronic states", "method": {"name": "r²SCAN, with Löwdin's projections of the states", "program": "our DFT code", "known_error": "In our tests on 61 crystals, our DFT code and VASP agreed within 0.05 eV on a centre and 1 point on a share nine times in ten, but another choice of orbitals often changes a share by 10 to 60% of itself, and typically moves a centre by 0.1 eV, or by 0.3 for an early metal's d and 0.7 for a metal's p."}, "notes": ["Our DFT code projects the states on free atoms' orbitals, made orthogonal by Löwdin's method, and our own script averages over energy, so counts and shares are approximate.", "A shell's centre is the mean energy of the middle 80% of its filled states, over all its element's atoms, and its marks are the means around their 10% and 90% points. Its count includes its share of the bonds, so a formally empty shell has one too.", "Energies are from the Fermi level, and states are counted down to −12 eV, or −17 for Y 4d. A shell may have gaps between its marks, so its centre is a mean and needn't be a level. Weight in a distant band can pull a mark far out, and the centre too.", "Densities of states are of both spins, and are converged to about 5%, except beside narrow peaks and in dips. Those at the Fermi level are averaged over about 0.1 eV, so beside a steep edge they take in its tail.", "The rest of the states lies in shells that aren't named, such as most elements' outer s, or in no orbital, as between the atoms. Most metals' empty p shells aren't projected on, so their neighbours' counts and shares take in part of that weight.", "The d shell of Y is wide enough to take in part of the neighbours' states, so its weight in the filled states and at the Fermi level can be too high.", "These states are calculated without spin–orbit coupling, which would split Pt 5d."], "values": {"filled_shells": {"Y 4d": {"electrons_per_atom": 2.2, "centre_eV": -3.25, "lower_mark_eV": -5.5, "upper_mark_eV": -0.6}, "Rh 4d": {"electrons_per_atom": 8.3, "centre_eV": -1.99, "lower_mark_eV": -4.3, "upper_mark_eV": -0.6}, "Pt 5d": {"electrons_per_atom": 9.0, "centre_eV": -3.12, "lower_mark_eV": -5.0, "upper_mark_eV": -1.1}}, "states_at_the_fermi_level_per_eV_per_atom": 0.89, "mean_states_per_eV_per_atom_in_ranges_from_the_fermi_level": {"−1.5 to 0 eV": 0.98, "−0.3 to 0 eV": 0.88, "0 to 0.3 eV": 0.72, "0 to 1.5 eV": 0.24}, "shares_at_the_fermi_level_percent": {"Pt 5d": 57, "Rh 4d": 22, "Y 4d": 9, "the rest": 12}, "states_at_the_fermi_level_per_eV_per_atom_of_its_element": {"Y 4d": 0.32, "Rh 4d": 1.55, "Pt 5d": 0.81}}, "structure": {"cell": {"a": 5.78, "b": 11.572, "c": 4.069}, "sites": [["Y", "4g", 0.2449, 0.1237, 0], ["Rh", "2b", 0, 0, 0.5], ["Pt", "2d", 0, 0.5, 0.5], ["Pt", "4g", 0.2484, 0.376, 0], ["Pt", "4h", 0.0034, 0.7506, 0.5]], "relaxed_in": "r²SCAN", "starting_structure": "a calculated one from the Alexandria database"}, "ground_state": {"method": "r²SCAN", "program": "our DFT code", "energy_above_hull_meV_per_atom": 18, "magnetic_order": "none"}, "notes_on_the_results": {"notes": ["Within 1.5 eV of the Fermi level the density of states, per eV and atom and averaged over about 0.1 eV, is highest (1.73) at the lower end of that range. Within 1.5 eV of the Fermi level it is lowest (0.025) at the upper end of that range."]}, "run_times": {"this_property": ["Our DFT code, r²SCAN single point with density of states (16 atoms, 162 k-points, 1,152-point k-mesh for the density of states): 99 s on 16 vCPUs (Intel Xeon)."]}}